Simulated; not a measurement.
{"formula": "CuCd2GaSe4", "space_group": "I-42m", "property": "electric field gradients and quadrupole couplings", "method": {"name": "r²SCAN+rVV10", "program": "dft", "known_error": "In our tests on 74 crystals, 83 quadrupole couplings of various elements lay typically 10% from the measured ones, and within 25% four times in five, though small ones can be far off."}, "notes": ["The gradients are for atoms at rest. Vzz is the tensor's principal value of largest size. A coupling is the size of eQVzz/h, for the isotope's tabulated quadrupole moment Q (Stone, IAEA, INDC(NDS)-0833, 2021).", "The remaining notes are on the crystal's structure and ground state.", "r²SCAN+rVV10 puts Cu's and Ag's filled d levels too high, so such a compound's gap is typically 0.6 to 1.1 eV too narrow, and can close."], "values": {"sites": {"Cu": {"Vzz_1e21_V_per_m2": 2.22, "asymmetry": 0.0, "Vzz_axis": "along c", "isotope": "63Cu", "quadrupole_coupling_size_MHz": 11.8, "highest_NQR_line_MHz": 5.91}, "Cd": {"Vzz_1e21_V_per_m2": -3.65, "asymmetry": 0.0}, "Ga": {"Vzz_1e21_V_per_m2": 1.17, "asymmetry": 0.0, "isotope": "69Ga", "quadrupole_coupling_size_MHz": 4.83, "highest_NQR_line_MHz": 2.41}, "Se": {"Vzz_1e21_V_per_m2": 14.1, "asymmetry": 0.04}}}, "structure": {"cell": {"a": 5.802, "c": 11.782}, "sites": [["Cu", "2a", 0, 0, 0], ["Cd", "4d", 0, 0.5, 0.25], ["Ga", "2b", 0, 0, 0.5], ["Se", "8i", 0.2499, 0.2499, 0.3895]], "relaxed_in": "r²SCAN+rVV10", "starting_structure": "a calculated one from the Materials Project"}, "ground_state": {"method": "r²SCAN+rVV10", "program": "dft", "energy_above_hull_meV_per_atom": 21, "magnetic_order": "none"}, "notes_on_the_results": {"notes": ["By Löwdin's projections, Cu's d orbitals hold 9.84 electrons, and dxy + dx²−y² − (dxz + dyz)/2 − dz² is +0.01, with z along the axis of Vzz. These counts move charge from anions to cations, so they compare only between sites with like neighbours, and to about 0.03 electron. A positive imbalance makes Vzz more positive, but uneven p orbitals, which aren't counted, often outweigh it."]}, "run_times": {"this_property": ["r²SCAN+rVV10 single point with electric field gradients (8 atoms, 200 k-points): 32 s on 4 vCPUs (AMD EPYC).", "r²SCAN+rVV10 single point (8 atoms, 200 k-points): 42 s on 4 vCPUs (AMD EPYC).", "Together these used 4.9 vCPU-minutes."]}}